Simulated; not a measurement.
{"formula": "Eu(SeO3)Cl", "space_group": "Pnma", "property": "effective masses", "method": {"name": "r²SCAN without spin–orbit coupling or phonons, as the bare bands' conductivity masses, averaged over each edge's carriers at 300 K", "program": "The DFT code and BoltzTraP2 26.3.1", "known_error": "We have no test on magnets or on bands as narrow as its electrons' and holes', whose masses depend strongly on the functional, and whose real carriers often hop as small polarons."}, "notes": ["A carrier's mass is the harmonic mean over directions.", "The distance to the next band is the least at one k-point, among the states within 0.1 eV of the edge.", "The masses are averaged over magnetic domains.", "Spin–orbit coupling on its heavy atoms can change the masses markedly.", "The moments are held in their order, which a real crystal may have lost at 300 K. Another order, even of nearly the same energy, can halve or double a heavy mass.", "Values are capped at 50 mₑ. A heavier mass is only rough, and the interpolation's noise can make it far too light.", "The remaining notes are on the crystal's structure and ground state.", "r²SCAN puts Eu's filled 4f levels too high, which narrows the gap of a compound of divalent Eu or closes it, and its volume can be 5% too small. It also binds trivalent Eu too weakly, by about 0.6 eV for each Eu atom beyond its usual error, in our test against measurement.", "Beside the open 4f shell of trivalent Ce, Eu or Yb, the gap in r²SCAN usually opens at the 4f levels, and was 4 to 8 times too narrow in our tests on five oxides.", "r²SCAN can choose the wrong magnetic order, or give one to a crystal that really has none."], "caution": "Some of these results are doubtful; see the notes after them.", "structure": {"cell": {"a": 7.311, "b": 7.104, "c": 8.96}, "sites": [["Eu", "4c", 0.1107, 0.25, 0.0402], ["Se", "4c", 0.2139, 0.25, 0.6345], ["Cl", "4c", 0.453, 0.25, 0.1794], ["O", "4c", 0.2567, 0.25, 0.8186], ["O", "8d", 0.1422, 0.5754, 0.0715]], "relaxed_in": "r²SCAN", "starting_structure": "a calculated one from the Materials Project"}, "values": {"electron_mass_mₑ": "over 50", "electron_masses_by_direction_mₑ": {"along c": 45, "along b": "over 50", "along a": "over 50"}, "electron_density_of_states_mass_mₑ": 23, "effective_density_of_conduction_states_at_300_K_per_cm3": 2.7e+21, "distance_to_the_next_conduction_band_of_its_spin_eV": 0.0, "hole_mass_mₑ": 9.9, "hole_masses_by_direction_mₑ": {"along a": 4.7, "along c": 20, "along b": 26}, "hole_density_of_states_mass_mₑ": 12, "effective_density_of_valence_states_at_300_K_per_cm3": 9.9e+20, "distance_to_the_next_valence_band_of_its_spin_eV": 0.0}, "ground_state": {"method": "r²SCAN", "program": "dft", "energy_above_hull_meV_per_atom": 0, "magnetic_order": "antiferromagnetic", "kind_of_order_is_decided_in_this_method": false}, "notes_on_the_results": {"notes": ["Electrons: 45.3 mₑ along c, 66 along b and 93 along a, with a harmonic mean of 62. Their density-of-states mass, with all bands and valleys, is 22.8 mₑ. At the edge's own wavevector, the next band of its spin lies 0.02 eV higher. Among the states within 0.1 eV of the edge, that vertical distance falls to zero.", "The gap of these bands, 0.49 eV, is well under HSE06's, 2.72, so their edges may be other states than the real ones, or have other shapes.", "The magnetic cell is twice as large as the crystal's primitive cell. That folds the bands, so the next band can be the same one, brought from another wavevector.", "The remaining notes are on the crystal's structure and ground state.", "Its Eu has a moment of about 6 μB, which marks it as trivalent, or nearly so. The real trivalent ion has no moment in its ground state, since its orbital moment, which is left out here, cancels its spin. r²SCAN also puts its one empty majority-spin 4f level at or just above the Fermi level, which closes any real gap or makes it far too narrow.", "The magnetic order is undecided, since the states that were compared may fill their orbitals differently.", "In its magnetic order, a distortion strains the crystal by up to 0.4% and shifts atoms by up to 0.03 Å, which is averaged out in the structure that is given."]}, "run_times": {"this_property": ["r²SCAN single point with band energies, 8 runs (48 atoms, 54 k-points, spin-polarised): from 45 s (bands at 2 k-points) to 4.7 min (bands at 160 k-points) on 16 vCPUs (AMD EPYC), summing to 25 min.", "BoltzTraP2, band interpolation and Boltzmann transport (48 atoms, 40 bands, 134 irreducible k-points): 6 s on 4 vCPUs (AMD EPYC).", "Together these used 6.6 vCPU-hours."]}}